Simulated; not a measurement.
{"formula": "YNb3S6", "space_group": "P6_3/mcm", "property": "electric field gradients and quadrupole couplings", "method": {"name": "r²SCAN", "program": "dft", "known_error": "In our tests on 74 crystals, 83 quadrupole couplings of various elements lay typically 10% from the measured ones, and within 25% four times in five, though small ones can be far off."}, "notes": ["The gradients are for atoms at rest. Vzz is the tensor's principal value of largest size. A coupling is the size of eQVzz/h, for the isotope's tabulated quadrupole moment Q (Stone, IAEA, INDC(NDS)-0833, 2021). A site's number counts its element's sites in the structure's order."], "caution": "Some of these results are doubtful; see the notes after them.", "structure": {"cell": {"a": 5.821, "c": 13.78}, "sites": [["Y", "2b", 0, 0, 0], ["Nb", "2a", 0, 0, 0.25], ["Nb", "4c", "1/3", "2/3", 0.25], ["S", "12k", 0.3374, 0, 0.136]], "relaxed_in": "r²SCAN", "starting_structure": "a guess, made by putting other elements into another crystal's structure, and relaxing or resizing it with learned potentials"}, "values": {"sites": {"Y": {"Vzz_1e21_V_per_m2": -9.12, "asymmetry": 0.0}, "Nb1": {"Vzz_1e21_V_per_m2": -4.12, "asymmetry": 0.0, "Vzz_axis": "along c", "isotope": "93Nb", "quadrupole_coupling_size_MHz": 31.9, "highest_NQR_line_MHz": 5.32}, "Nb2": {"Vzz_1e21_V_per_m2": -3.5, "asymmetry": 0.0, "Vzz_axis": "along c", "isotope": "93Nb", "quadrupole_coupling_size_MHz": 27.1, "highest_NQR_line_MHz": 4.51}, "S": {"Vzz_1e21_V_per_m2": -1.73, "asymmetry": 0.91, "isotope": "33S", "quadrupole_coupling_size_MHz": 2.9, "highest_NQR_line_MHz": 1.64}}}, "ground_state": {"method": "r²SCAN", "program": "dft", "energy_above_hull_meV_per_atom": 0, "magnetic_order": "none"}, "notes_on_the_results": {"notes": ["By Löwdin's projections, Nb1's d orbitals hold 4.18 electrons, and dxy + dx²−y² − (dxz + dyz)/2 − dz² is −0.01, with z along the axis of Vzz; Nb2's d orbitals hold 4.20 electrons, and dxy + dx²−y² − (dxz + dyz)/2 − dz² is +0.03, with z along the axis of Vzz. These counts move charge from anions to cations, so they compare only between sites with like neighbours, and to about 0.03 electron. A positive imbalance makes Vzz more positive, but uneven p orbitals, which aren't counted, often outweigh it.", "Where the asymmetry is near 1, Vzz's sign and axis say little.", "The remaining notes are on the crystal's structure and ground state.", "At its size, the gap in r²SCAN is typically 20 to 40% too narrow, by our tests, and can be under half the real one."]}, "run_times": {"this_property": ["r²SCAN single point with electric field gradients (20 atoms, 147 k-points): 15 s on 4 vCPUs (AMD EPYC).", "r²SCAN single point (20 atoms, 147 k-points): 26 s on 4 vCPUs (AMD EPYC).", "Together these used 2.7 vCPU-minutes."]}}